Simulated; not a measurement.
{"formula": "BiB3O6", "space_group": "Pca2_1", "property": "second-order optical susceptibility", "method": {"name": "r²SCAN perturbation theory to third order, for the electrons at low frequency with the ions held", "program": "The DFT code, with our own scripts for the figures over directions", "known_error": "In our tests on 17 crystals with gaps over 1.5 eV in r²SCAN, a main entry was typically 15% from the one measured with infrared light and at worst 3 times it, in NaNO₂, and small entries were far rougher."}, "notes": ["The response has local fields but no excitons, and keeps r²SCAN's own gap, which is about 4.6 eV on its k-mesh, though a mesh can miss the band edges.", "d is half of χ⁽²⁾, in Voigt's notation with x, y and z along a, b and c. Symmetry, and Kleinman's at low frequency, gives the entries that aren't listed, and all change sign in the inverted crystal.", "A powder's d is Kurtz and Perry's root mean square over orientations, which ignores phase matching. The largest d is a size, without its sign.", "Miller's ratio is the powder's d over the cube of the mean linear susceptibility.", "Where a cation has a lone pair, as Pb, Bi and Sn can, r²SCAN can greatly overstate the polar distortion, as it did in PbTiO₃ and Sn₂P₂S₆.", "The tests that give the known error had no compound of Bi.", "The values leave out spin–orbit coupling.", "The remaining notes are on the crystal's structure and ground state.", "With spin–orbit coupling a gap in r²SCAN is usually too narrow, so it needn't be nearer the real one than the gap without."], "structure": {"cell": {"a": 18.464, "b": 4.461, "c": 4.288}, "sites": [["Bi", "4a", 0.1622, 0.1548, 0], ["B", "4a", 0.0016, 0.8245, 0.0808], ["B", "4a", 0.0723, 0.6717, 0.5529], ["B", "4a", 0.2128, 0.634, 0.5298], ["O", "4a", 0.0181, 0.8722, 0.7263], ["O", "4a", 0.0602, 0.3617, 0.628], ["O", "4a", 0.0679, 0.7365, 0.2231], ["O", "4a", 0.1458, 0.7572, 0.6621], ["O", "4a", 0.2116, 0.3093, 0.5374], ["O", "4a", 0.2244, 0.7466, 0.2114]], "relaxed_in": "r²SCAN", "starting_structure": "a calculated one from the Materials Project"}, "values": {"powder_d_pm_per_V": 2.09, "largest_d_with_pump_and_harmonic_polarised_alike_pm_per_V": 2.72, "light_polarised_for_that_d": "at θ = 57° from z and φ = 0° from x", "d_pm_per_V": {"d31": 2.51, "d32": 1.91, "d33": -1.02}, "refractive_indices_for_light_polarised": {"along a": 2.013, "along b": 2.031, "along c": 2.069}, "miller_ratio_pm_per_V": 0.067}, "measured": ["Measured on BiB3O6 (C2): refractive index 1.784 (single crystal, at 1064 nm, middle principal value, 298 K).", "Measured on BiB3O6 (C2): refractive index 1.7585 (single crystal, least principal value).", "Measured on Bi(BO2)3 (C2): refractive index 1.9518 (at 589 nm, greatest principal value).", "Measured on BiB3O6 (C2): refractive index 1.919 (single crystal, greatest principal value).", "Measured on BiB3O6 (C2): refractive index 1.7854 (single crystal, middle principal value)."], "ground_state": {"method": "r²SCAN", "program": "dft", "energy_above_hull_meV_per_atom": 0, "magnetic_order": "none"}, "notes_on_the_results": {"notes": ["The remaining notes are on the crystal's structure and ground state.", "Without spin–orbit coupling, a wide gap in r²SCAN of an oxide of Bi is typically within about 10% of the measured edge of absorption."]}, "run_times": {"this_property": ["r²SCAN DFPT Raman tensors and χ⁽²⁾ with their ground state (40 atoms, 16 k-points, 50-point k-mesh for the density and further k-points of its own for the field's response): 2.7 min on 16 vCPUs (AMD EPYC)."]}}